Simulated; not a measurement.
{"formula": "Sr2Ir2In", "space_group": "C2/c", "property": "electric field gradients and quadrupole couplings", "method": {"name": "r²SCAN", "program": "dft", "known_error": "These runs use's own PAW data, which differ from the ground state's."}, "notes": ["The gradients are for atoms at rest. Vzz is the tensor's principal value of largest size. A coupling is the size of eQVzz/h, for the isotope's tabulated quadrupole moment Q (Stone, IAEA, INDC(NDS)-0833, 2021).", "Spin–orbit coupling is left out, which can move the gradients at and beside Ir and In. In our tests it moved some heavy elements' by next to nothing, and Bi's in Bi₂Se₃ by over half."], "caution": "Some of these results are doubtful; see the notes after them.", "values": {"sites": {"Sr": {"Vzz_1e21_V_per_m2": 7.63, "asymmetry": 0.74, "isotope": "87Sr", "quadrupole_coupling_size_MHz": 56.3, "highest_NQR_line_MHz": 8.95}, "Ir": {"Vzz_1e21_V_per_m2": -11.8, "asymmetry": 0.55, "Vzz_axis": "towards a neighbouring Ir", "isotope": "191Ir", "quadrupole_coupling_size_MHz": 233, "highest_NQR_line_MHz": 122}, "In": {"Vzz_1e21_V_per_m2": -14.3, "asymmetry": 0.64, "isotope": "115In", "quadrupole_coupling_size_MHz": 267, "highest_NQR_line_MHz": 43.0}}}, "structure": {"cell": {"a": 10.394, "b": 6.047, "c": 8.11, "beta": 102.7}, "sites": [["Sr", "8f", 0.1469, 0.1411, 0.1434], ["Ir", "8f", 0.1458, 0.3447, 0.509], ["In", "4e", 0, 0.5986, 0.25]], "relaxed_in": "r²SCAN", "starting_structure": "a calculated one, made by putting other elements into a structure from the Materials Project or the Crystallography Open Database and relaxing it with the learned potential PET-OMat"}, "ground_state": {"method": "r²SCAN", "program": "dft", "energy_above_hull_meV_per_atom": 10, "magnetic_order": "none"}, "notes_on_the_results": {"notes": ["By Löwdin's projections in the DFT code, Ir's d orbitals hold 8.17 electrons, and dxy + dx²−y² − (dxz + dyz)/2 − dz² is +0.33, with z along the axis of Vzz. These counts move charge from anions to cations, so they compare only between sites with like neighbours, and to about 0.03 electron. A positive imbalance makes Vzz more positive, but uneven p orbitals, which aren't counted, often outweigh it.", "The gradient at Ir is less sure than the known error says.", "At Sr and In, a coarser mesh of k-points may change the gradient by up to a quarter, or by 0.04 × 10²¹ V/m² where it is small."]}, "run_times": {"this_property": ["r²SCAN single point with electric field gradients (10 atoms, 1,680 k-points): 1.9 min on 16 vCPUs (Intel Xeon).", "r²SCAN single point with electric field gradients on a coarser k-mesh as a check (10 atoms, 768 k-points): 1.9 min on 4 vCPUs (Intel Xeon).", "r²SCAN single point (10 atoms, 384 k-points): 17 s on 16 vCPUs (AMD EPYC).", "Together these used 42 vCPU-minutes."]}}